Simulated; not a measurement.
{"material": "amorphous La₀.₇Ta₀.₃O₁.₈ on GaN", "family": "amorphous insulators on GaN and silicon carbide", "design": {"channel": "GaN", "host": "La", "guest": "Ta", "share": 0.3, "nitrogen": 0}, "what": "one cell of amorphous La₀.₇Ta₀.₃O₁.₈", "formula": "La24Ta10O61", "method": "Quenched from the melt with the learned potential PET-MAD, which also gave the vibrations, and relaxed with its cell in r²SCAN (our DFT code). The gap with vibrations is from one snapshot, so its difference from the gap at rest is noisy. A gap is at Γ. It passes over one filled level for every 20 anions, and up to as many empty ones that are spread over fewer than ten atoms. The optical permittivity is from r²SCAN in VASP.", "check_against_measurements": {"summary": "Barriers for holes were compared with 18 photoemission values from three groups, mostly of simple oxides on GaN. A change of insulator within one group's values was 0.63 eV off, against 1.03 eV for predicting no change, but among the metal oxides alone it was hardly better than predicting no change. Barriers for electrons failed the same check (1.6 eV off, no better than no change), and oxynitrides, the interface's own dipole and the other properties are unchecked.", "properties": {"barrier for holes": {"bar": "missed, with an error in a change of 0.63 eV, where 0.5 was allowed and predicting no change gives 1.03", "least_change_taken_as_resolved": "0.65 eV"}}, "failed": {"barrier for electrons": "an error in a change of 1.63 eV, against a bar of 0.50 and 1.60 for predicting no change"}}, "known_limit": "Against 12 measured cases on GaN and SiC, ten of this method's conduction edges were within about 0.8 eV, as often high as low. MgO's was about 3 eV too low, and that of an oxide of Al and Ti 1.5 eV too high. So a change in the barrier for electrons between insulators was no better than predicting none.", "caveats": ["By our own rule, a cell is partly crystallised if its cations' strongest Bragg peak is over half a perfect crystal's. Glassy ones have 0.15 to 0.4 of it, and some lie between.", "The hybrid's gaps of these glasses can miss those of real films by about 2 eV either way. Silica's is 9.9 eV against a measured 8.9 (Afanas'ev and Stesmans, 2000), and MgO's barriers on GaN are 2.3 eV for holes and 0.1 for electrons, against a measured 1.2 and 2.8 (Supardan and colleagues, 2019)."], "quench_ps": 14.4, "partly_crystallised": false, "density_g_cm3": 6.582, "optical_permittivity_zz": 4.016, "gap_ev": {"r2scan": 4.131, "hse06": 5.173, "dielectric_dependent_pbe0": 5.911, "dielectric_dependent_pbe0_with_vibrations": 5.287}, "cations": {"La": {"anions_around": 7.083, "median_bond_angstrom": 2.493}, "Ta": {"anions_around": 5.4, "median_bond_angstrom": 1.962}}, "largest_force_left_ev_angstrom": 0.012, "structure_from_learned_potential": {"lattice_angstrom": [[11.51, 0.0, 0.0], [0.0, 11.51, 0.0], [0.0, 0.0, 11.51]], "sites_fractional": [["O", 0.6764, 0.7294, 0.7108], ["La", 0.639, 0.8132, 0.1176], ["O", 0.8978, 0.5795, 0.6488], ["O", 0.7146, 0.1174, 0.0866], ["Ta", 0.8675, 0.0257, 0.0529], ["O", 0.3975, 0.3196, 0.7723], ["O", 0.9724, 0.7217, 0.9353], ["O", 0.5898, 0.4759, 0.3559], ["La", 0.5415, 0.4423, 0.1437], ["O", 0.9497, 0.1811, 0.0861], ["La", 0.7254, 0.141, 0.627], ["La", 0.077, 0.3667, 0.0371], ["La", 0.2319, 0.8667, 0.7314], ["O", 0.8294, 0.3845, 0.4383], ["O", 0.2569, 0.6962, 0.8703], ["La", 0.4999, 0.6809, 0.3753], ["O", 0.7057, 0.9615, 0.7317], ["La", 0.0083, 0.7538, 0.1309], ["Ta", 0.0081, 0.676, 0.5625], ["O", 0.41, 0.1434, 0.555], ["O", 0.0183, 0.9563, 0.0474], ["O", 0.4211, 0.7653, 0.7164], ["O", 0.0501, 0.9093, 0.3444], ["O", 0.4146, 0.2804, 0.052], ["La", 0.6974, 0.5678, 0.6068], ["O", 0.1643, 0.6723, 0.2977], ["Ta", 0.1076, 0.6339, 0.8807], ["Ta", 0.3406, 0.2375, 0.1884], ["La", 0.0922, 0.0726, 0.2103], ["O", 0.8468, 0.9776, 0.2132], ["O", 0.4552, 0.184, 0.2923], ["O", 0.8102, 0.0258, 0.4726], ["O", 0.9784, 0.4319, 0.2366], ["La", 0.3438, 0.149, 0.8845], ["La", 0.8696, 0.8291, 0.786], ["O", 0.3687, 0.5643, 0.4727], ["La", 0.7437, 0.137, 0.2919], ["O", 0.4851, 0.9811, 0.0753], ["O", 0.3491, 0.8447, 0.3827], ["La", 0.6224, 0.026, 0.916], ["O", 0.21, 0.8777, 0.1902], ["O", 0.5902, 0.6309, 0.1802], ["O", 0.4791, 0.9934, 0.7689], ["O", 0.4029, 0.7625, 0.0763], ["Ta", 0.1892, 0.8155, 0.3614], ["La", 0.2166, 0.4804, 0.3685], ["O", 0.9435, 0.6515, 0.4163], ["O", 0.3731, 0.3944, 0.2603], ["O", 0.0765, 0.3527, 0.4639], ["O", 0.6271, 0.1687, 0.4519], ["O", 0.9106, 0.8176, 0.577], ["Ta", 0.3376, 0.9101, 0.0784], ["O", 0.3065, 0.3427, 0.5168], ["La", 0.8029, 0.8369, 0.3913], ["La", 0.9989, 0.0154, 0.536], ["O", 0.1477, 0.7981, 0.5241], ["O", 0.0266, 0.9582, 0.7371], ["O", 0.1776, 0.2757, 0.2138], ["O", 0.1092, 0.5766, 0.0391], ["O", 0.5963, 0.4496, 0.9273], ["O", 0.7252, 0.3697, 0.1654], ["O", 0.7853, 0.895, 0.9869], ["O", 0.8257, 0.7245, 0.2013], ["La", 0.4777, 0.0083, 0.4116], ["La", 0.4648, 0.6655, 0.8893], ["O", 0.0714, 0.7205, 0.7331], ["La", 0.779, 0.5436, 0.2876], ["La", 0.2941, 0.4884, 0.6616], ["La", 0.9918, 0.3887, 0.6699], ["O", 0.6414, 0.3571, 0.648], ["La", 0.7759, 0.2888, 0.9829], ["O", 0.9233, 0.1868, 0.6461], ["O", 0.558, 0.8785, 0.5437], ["O", 0.2917, 0.0821, 0.1429], ["Ta", 0.9594, 0.3311, 0.3619], ["O", 0.9476, 0.1719, 0.3359], ["O", 0.1763, 0.2191, 0.9484], ["Ta", 0.5616, 0.86, 0.7043], ["O", 0.5767, 0.8164, 0.8977], ["O", 0.122, 0.4888, 0.8115], ["O", 0.1251, 0.5523, 0.5622], ["O", 0.6124, 0.8861, 0.3036], ["O", 0.8409, 0.0972, 0.8954], ["O", 0.5005, 0.5238, 0.7243], ["La", 0.0323, 0.1377, 0.8265], ["O", 0.9423, 0.3375, 0.8801], ["O", 0.2768, 0.9428, 0.9327], ["La", 0.5013, 0.3297, 0.4499], ["O", 0.1636, 0.2918, 0.6841], ["O", 0.6899, 0.6704, 0.4398], ["Ta", 0.5498, 0.3715, 0.7877], ["O", 0.2355, 0.0805, 0.7132], ["O", 0.6204, 0.2257, 0.8424], ["Ta", 0.2559, 0.1892, 0.5814], ["O", 0.1772, 0.1092, 0.4657]]}, "structure_after_r2scan": {"lattice_angstrom": [[11.908, 0.513, 0.741], [0.513, 11.498, -0.083], [0.741, -0.083, 11.344]], "sites_fractional": [["O", 0.6158, 0.7518, 0.7666], ["La", 0.6599, 0.7911, 0.141], ["O", 0.8941, 0.568, 0.6277], ["O", 0.7161, 0.1307, 0.1133], ["Ta", 0.8607, 0.0154, 0.0685], ["O", 0.4068, 0.3214, 0.7691], ["O", 0.9543, 0.7188, 0.9436], ["O", 0.5763, 0.4549, 0.3502], ["La", 0.5111, 0.4879, 0.1384], ["O", 0.9326, 0.1562, 0.1093], ["La", 0.7057, 0.149, 0.6357], ["La", 0.0926, 0.3769, 0.0023], ["La", 0.2235, 0.8568, 0.6649], ["O", 0.8425, 0.3268, 0.357], ["O", 0.248, 0.6788, 0.8015], ["La", 0.4941, 0.6577, 0.4184], ["O", 0.7056, 0.9623, 0.7639], ["La", 0.9992, 0.7429, 0.1541], ["Ta", 0.0054, 0.6724, 0.558], ["O", 0.4075, 0.1268, 0.5306], ["O", 0.0063, 0.9313, 0.0361], ["O", 0.4147, 0.8423, 0.7112], ["O", 0.0952, 0.8749, 0.2759], ["O", 0.3816, 0.3097, 0.0257], ["La", 0.6933, 0.5848, 0.6554], ["O", 0.2718, 0.6697, 0.292], ["Ta", 0.0956, 0.6453, 0.8696], ["Ta", 0.3348, 0.2469, 0.1709], ["La", 0.1281, 0.0462, 0.1366], ["O", 0.8263, 0.9461, 0.2233], ["O", 0.4383, 0.1789, 0.271], ["O", 0.8098, 0.029, 0.4783], ["O", 0.9813, 0.4127, 0.1832], ["La", 0.3471, 0.1395, 0.8707], ["La", 0.88, 0.8611, 0.7993], ["O", 0.3602, 0.5301, 0.4913], ["La", 0.7728, 0.1463, 0.3164], ["O", 0.5289, 0.9604, 0.1359], ["O", 0.3415, 0.8355, 0.4582], ["La", 0.6217, 0.055, 0.9567], ["O", 0.3158, 0.9177, 0.2459], ["O", 0.5803, 0.635, 0.2246], ["O", 0.5208, 0.0796, 0.7441], ["O", 0.4531, 0.7477, 0.0603], ["Ta", 0.2251, 0.8153, 0.3509], ["La", 0.203, 0.4919, 0.3819], ["O", 0.0174, 0.6407, 0.3949], ["O", 0.358, 0.3953, 0.2524], ["O", 0.0494, 0.3643, 0.4362], ["O", 0.6324, 0.199, 0.4667], ["O", 0.8881, 0.8034, 0.5795], ["Ta", 0.3935, 0.9053, 0.0738], ["O", 0.2748, 0.3205, 0.5076], ["La", 0.7651, 0.8316, 0.4214], ["La", 0.9951, 0.0167, 0.5114], ["O", 0.124, 0.8032, 0.5015], ["O", 0.0339, 0.9598, 0.7083], ["O", 0.1704, 0.2653, 0.2096], ["O", 0.1271, 0.6002, 0.0259], ["O", 0.5347, 0.505, 0.9282], ["O", 0.7035, 0.4283, 0.1172], ["O", 0.7656, 0.9038, 0.998], ["O", 0.8233, 0.6989, 0.2306], ["La", 0.4571, 0.9896, 0.3677], ["La", 0.4347, 0.6958, 0.8582], ["O", 0.0502, 0.7243, 0.7216], ["La", 0.7601, 0.5106, 0.2855], ["La", 0.2881, 0.4715, 0.6725], ["La", 0.9911, 0.3788, 0.6579], ["O", 0.6689, 0.3795, 0.6939], ["La", 0.7868, 0.2887, 0.9911], ["O", 0.923, 0.1872, 0.6396], ["O", 0.6028, 0.9182, 0.5563], ["O", 0.3348, 0.0942, 0.0887], ["Ta", 0.9999, 0.2999, 0.3065], ["O", 0.9987, 0.1364, 0.3259], ["O", 0.1576, 0.1822, 0.96], ["Ta", 0.5565, 0.9136, 0.7151], ["O", 0.4707, 0.9391, 0.915], ["O", 0.0983, 0.4927, 0.8172], ["O", 0.1232, 0.5417, 0.5762], ["O", 0.597, 0.8423, 0.3358], ["O", 0.8529, 0.081, 0.9035], ["O", 0.4831, 0.5327, 0.7155], ["La", 0.038, 0.1296, 0.8174], ["O", 0.9538, 0.328, 0.8826], ["O", 0.2537, 0.9018, 0.0133], ["La", 0.4718, 0.3163, 0.4266], ["O", 0.1571, 0.2736, 0.7004], ["O", 0.6836, 0.6409, 0.4718], ["Ta", 0.5377, 0.3881, 0.8091], ["O", 0.2472, 0.0622, 0.7185], ["O", 0.6156, 0.26, 0.8887], ["Ta", 0.255, 0.1675, 0.5787], ["O", 0.1883, 0.0727, 0.4813]]}, "run_times": ["r²SCAN and HSE06 on the channel's crystal in our DFT code (4 atoms): 11 s on 16 vCPUs (Intel Xeon).", "melt, quench and vibrations of the glass with PET-MAD, 6 runs (95 atoms): 2,157 to 3,503 s each on 4 vCPUs (AMD EPYC).", "r²SCAN relaxation of the glass in our DFT code, 6 runs (95 atoms): 153 to 1,189 s each on 16 vCPUs (AMD EPYC, Intel Xeon).", "levels of the glass in our DFT code, once with HSE06 and twice with dielectric-dependent PBE0, 6 runs (95 atoms): 379 to 467 s each on 16 vCPUs (AMD EPYC, Intel Xeon).", "melt and quench of the insulator on the channel with PET-MAD, 10 runs (278 atoms): 1,157 to 1,548 s each on 16 vCPUs (AMD EPYC).", "r²SCAN relaxation of the stack in our DFT code, 10 runs (368 atoms): 582 to 1,525 s each on 16 vCPUs (Intel Xeon)."]}